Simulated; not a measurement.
{"material": "amorphous SiO₂/largely crystalline HfO₂ with an oxide layer of 75% Po and 25% Ra", "family": "dipole layers between amorphous silica and largely crystalline hafnia", "design": {"dopant": "Ra", "codopant": "Po", "share": 75}, "added_cations_1e14_per_cm2": {"Po": 5.44, "Ra": 1.81}, "method": "Learned potentials made this structure. NEP89 quenched the two films, and PET-MAD relaxed them, and then, with every mass set to 25 u, melted the middle of the stack at 5000 K, held it at 3200 K for 4.5 ps, cooled it to 1400 K in 9 ps and then to 100 K, and relaxed it. r²SCAN at 500 eV (PAW, Γ point, dipole correction) then relaxed it for up to 12 steps, towards 0.12 eV/Å. Atoms tagged 0 stayed where the potentials put them, and those tagged 2 moved as one body. The undoped stacks' and crystalline oxides' values were calculated beforehand in the DFT code, with the same PAW files. A threshold shift is the vacuum step of a blank, which is the same stack with a layer of HfO₂, less this stack's.", "check_against_measurements": "This method missed its check: for six elements, differences between mean shifts were 0.32 V off, where 0.25 was allowed and predicting no change gives 0.44. That supports a large change's direction, and not its size. The other quantities are unchecked. No measured shift was compared for Po. No measured shift was compared for Ra.", "limits": "There is no silicon channel, gate metal or fixed charge, and the layer was put at the interface by hand. The potentials have no explicit long-range electrostatics. PET-MAD's energies favour large dipoles more than r²SCAN's do, so it probably exaggerates differences between layers. The slab's free faces can set its gap. The melt's height is fixed by an assumed volume for each oxide, which the added thickness mostly repeats.", "note": "This is one small glass. Its step scatters from glass to glass by 0.6 to 1.2 V, depending on the layer, so only the mean of many is a prediction. A state's shares are as the DFT code divides it among the atoms, and another division would give other shares.", "zero_of_the_shifts": "The blank only adds HfO₂ to HfO₂, which should shift nothing, yet its vacuum step lies 0.26 ± 0.05 V from that of the stack with no layer, for an unknown cause. So the zero of these shifts is unsure by about that much, and those from the blank were mostly more negative than the measured ones.", "threshold_shift_of_all_cells_V": {"mean": -1.266, "standard_error": 0.074, "cells": 126, "mean_from_the_stack_with_no_layer": -0.997}, "r2SCAN": {"vacuum_step_hafnia_less_silica_eV": 0.3, "slab_gap_eV": 2.991, "highest_filled_state_shares": {"O": 0.95, "Si": 0.0, "Hf": 0.04, "Po": 0.0, "Ra": 0.0}, "lowest_empty_state_shares": {"O": 0.49, "Si": 0.01, "Hf": 0.01, "Po": 0.47, "Ra": 0.02}, "threshold_shift_V": -1.927, "largest_force_left_eV_per_angstrom": 0.353, "dopants": {"Po": {"effective_coordination_number": 3.74, "oxygen_bond_angstrom": 2.08, "share_of_its_oxygens_on_Si": 0.06, "share_of_its_oxygens_on_Hf": 0.44}, "Ra": {"effective_coordination_number": 7.34, "oxygen_bond_angstrom": 2.842, "share_of_its_oxygens_on_Si": 0.0, "share_of_its_oxygens_on_Hf": 0.6}}, "Si_O_Si_bridges": 48, "oxygens_on_one_Si": 1, "O_O_bonds": 0}, "structure_from_the_learned_potentials": {"cell_angstrom": [10.5, 10.5, 30.0], "elements": "O O O Si O Si Si Si O O O O O O Si O Si Si O O O O O O Si O Si O O Si Si Si O Si O O O Si Si O O O O O O O O Si O O O Si O Si O O O O O O Si O Si O Si O Si O Si O Si O O O O O O O Hf O O O O O O Hf Hf Hf O Hf O Hf O O Hf O O O O O O O O O O Hf O O Hf O O O O Hf O Hf Hf O O O O Hf O Hf O O Hf O O O Hf Hf O O Hf Hf Hf Hf O Hf Hf O O Hf O O O O O O O O O Po Ra Po O O Po Ra Po O Po O O Po", "tags": "1010001111111110011110001100010101011111001110111010111000000010011100001121121121221222111112221212112112221122111122222121122111112122222122211111111111111111111111", "positions_angstrom": [[5.736, 7.807, 11.534], [4.009, 0.845, 5.864], [1.114, 1.362, 12.132], [4.506, 9.771, 5.979], [3.148, 3.468, 6.332], [2.521, 4.906, 6.928], [3.309, 4.895, 9.853], [9.115, 2.962, 9.326], [5.294, 10.224, 12.461], [9.832, 5.671, 10.961], [9.306, 2.443, 12.51], [10.034, 0.694, 17.17], [1.894, 5.503, 10.307], [8.421, 7.252, 12.415], [5.213, 1.369, 12.619], [4.399, 2.02, 8.224], [7.486, 9.611, 6.171], [4.059, 1.942, 9.854], [0.899, 4.089, 12.294], [2.99, 0.761, 10.301], [7.678, 9.698, 11.955], [7.993, 0.663, 6.029], [10.472, 0.589, 6.414], [8.596, 8.468, 5.756], [6.151, 9.386, 11.44], [7.223, 5.965, 10.408], [9.773, 7.464, 6.312], [3.448, 8.718, 5.268], [9.188, 4.302, 8.442], [2.543, 0.63, 11.867], [3.411, 1.947, 6.927], [8.338, 5.876, 11.569], [0.634, 7.739, 5.423], [0.247, 2.649, 11.769], [2.069, 1.305, 7.585], [2.341, 9.51, 12.198], [1.29, 6.87, 12.394], [8.876, 8.658, 11.734], [0.856, 5.547, 11.504], [7.887, 3.05, 10.375], [2.666, 6.396, 6.22], [0.243, 10.16, 8.809], [9.04, 8.527, 10.123], [3.293, 3.339, 10.203], [10.046, 8.074, 16.954], [9.349, 5.873, 6.239], [5.918, 9.827, 9.906], [1.198, 8.421, 11.822], [1.087, 8.189, 10.212], [8.902, 1.745, 8.308], [5.25, 1.818, 10.933], [9.834, 4.478, 6.953], [4.564, 5.644, 10.567], [7.898, 3.096, 11.985], [10.49, 2.769, 10.177], [1.863, 9.152, 7.108], [10.144, 7.732, 7.889], [6.03, 9.548, 5.398], [9.42, 3.087, 6.148], [0.948, 4.583, 7.102], [9.185, 1.55, 6.707], [3.348, 5.159, 8.285], [5.775, 6.678, 10.342], [7.209, 9.273, 7.733], [2.166, 7.961, 5.994], [6.7, 2.325, 12.717], [10.38, 8.633, 9.205], [6.977, 2.986, 16.126], [1.078, 0.036, 7.47], [4.611, 9.432, 7.577], [5.838, 8.989, 8.531], [5.655, 7.423, 8.92], [0.779, 2.215, 18.808], [4.636, 4.477, 17.2], [1.622, 4.331, 24.68], [5.761, 7.872, 21.12], [8.304, 7.844, 20.95], [4.061, 0.822, 24.729], [9.648, 0.728, 19.333], [8.162, 4.322, 20.476], [1.657, 2.585, 22.723], [1.936, 7.269, 15.085], [1.621, 0.831, 24.676], [6.874, 7.826, 24.68], [0.453, 0.851, 21.056], [5.499, 4.326, 23.206], [0.25, 4.328, 23.204], [8.167, 6.074, 24.304], [0.585, 4.332, 21.064], [7.142, 2.54, 20.526], [5.734, 0.736, 21.024], [1.79, 6.032, 20.557], [8.327, 2.182, 18.905], [4.064, 4.324, 24.73], [5.498, 0.824, 23.207], [9.311, 0.827, 24.732], [2.995, 7.773, 20.991], [1.659, 9.576, 22.722], [8.324, 6.552, 18.778], [9.314, 4.326, 24.73], [0.526, 9.544, 19.184], [0.5, 7.803, 21.099], [9.63, 2.579, 22.914], [0.266, 2.975, 15.975], [5.691, 4.435, 21.04], [8.165, 9.574, 24.305], [9.635, 9.579, 22.916], [4.382, 2.574, 22.917], [7.138, 9.591, 20.626], [4.095, 7.558, 16.565], [6.909, 6.077, 22.721], [9.633, 6.077, 22.911], [5.763, 6.218, 19.116], [4.657, 4.454, 19.209], [5.762, 9.475, 19.02], [1.633, 1.64, 16.916], [8.164, 2.576, 24.307], [4.383, 9.573, 22.914], [6.91, 9.571, 22.723], [6.873, 4.328, 24.677], [1.623, 7.825, 24.674], [4.469, 0.704, 19.265], [1.66, 6.073, 22.718], [9.705, 7.915, 19.448], [0.584, 6.404, 18.997], [4.384, 6.074, 22.914], [0.248, 0.83, 23.207], [1.486, 5.287, 16.86], [2.988, 0.965, 20.617], [3.218, 6.29, 18.93], [1.889, 9.584, 20.621], [1.663, 2.596, 20.606], [9.315, 7.824, 24.726], [8.281, 0.77, 20.926], [0.25, 7.825, 23.202], [5.502, 7.824, 23.207], [2.914, 6.073, 24.302], [2.913, 2.576, 24.305], [4.063, 7.823, 24.73], [7.226, 6.068, 20.589], [2.915, 9.573, 24.304], [6.907, 2.575, 22.724], [6.87, 0.825, 24.677], [4.443, 7.846, 19.613], [5.462, 1.291, 14.392], [8.468, 9.547, 19.003], [5.758, 5.942, 15.03], [7.705, 10.084, 15.837], [10.297, 9.077, 12.388], [2.958, 4.123, 20.209], [3.367, 1.517, 17.84], [5.528, 2.579, 19.197], [1.631, 10.355, 15.965], [1.431, 4.381, 15.006], [9.402, 4.266, 17.998], [1.956, 7.267, 17.214], [3.557, 1.475, 12.81], [2.765, 2.957, 15.572], [10.159, 9.738, 15.794], [6.908, 7.765, 16.951], [7.447, 1.415, 14.927], [3.427, 5.174, 14.304], [5.032, 3.913, 15.372], [7.919, 4.635, 12.515], [3.267, 9.427, 19.083], [4.003, 7.131, 14.557]]}, "structure_after_r2SCAN": {"cell_angstrom": [10.5, 10.5, 30.0], "elements": "O O O Si O Si Si Si O O O O O O Si O Si Si O O O O O O Si O Si O O Si Si Si O Si O O O Si Si O O O O O O O O Si O O O Si O Si O O O O O O Si O Si O Si O Si O Si O Si O O O O O O O Hf O O O O O O Hf Hf Hf O Hf O Hf O O Hf O O O O O O O O O O Hf O O Hf O O O O Hf O Hf Hf O O O O Hf O Hf O O Hf O O O Hf Hf O O Hf Hf Hf Hf O Hf Hf O O Hf O O O O O O O O O Po Ra Po O O Po Ra Po O Po O O Po", "tags": "1010001111111110011110001100010101011111001110111010111000000010011100001121121121221222111112221212112112221122111122222121122111112122222122211111111111111111111111", "positions_angstrom": [[5.65, 7.846, 11.529], [4.009, 0.845, 5.864], [1.022, 1.251, 11.968], [4.506, 9.771, 5.979], [3.148, 3.468, 6.332], [2.521, 4.906, 6.928], [3.251, 4.9, 9.856], [9.107, 2.964, 9.339], [5.286, 10.319, 12.512], [9.785, 5.578, 11.08], [9.36, 2.482, 12.56], [8.588, 0.677, 17.608], [1.838, 5.501, 10.328], [8.357, 7.196, 12.433], [5.114, 1.471, 12.601], [4.399, 2.02, 8.224], [7.486, 9.611, 6.171], [4.007, 1.962, 9.84], [0.958, 4.035, 12.33], [3.001, 0.704, 10.202], [7.631, 9.638, 11.958], [7.993, 0.663, 6.029], [10.472, 0.589, 6.414], [8.596, 8.468, 5.756], [6.083, 9.426, 11.474], [7.156, 5.944, 10.463], [9.773, 7.464, 6.312], [3.448, 8.718, 5.268], [9.188, 4.302, 8.442], [2.47, 0.56, 11.748], [3.411, 1.947, 6.927], [8.262, 5.795, 11.63], [0.634, 7.739, 5.423], [0.266, 2.637, 11.76], [2.069, 1.305, 7.585], [2.301, 9.452, 12.127], [1.269, 6.844, 12.434], [8.814, 8.596, 11.73], [0.836, 5.487, 11.568], [7.908, 3.017, 10.417], [2.666, 6.396, 6.22], [0.243, 10.16, 8.809], [8.997, 8.493, 10.11], [3.175, 3.331, 10.147], [8.6, 8.084, 17.424], [9.349, 5.873, 6.239], [5.879, 9.841, 9.911], [1.143, 8.374, 11.797], [1.039, 8.135, 10.193], [8.902, 1.745, 8.308], [5.181, 1.966, 10.949], [9.834, 4.478, 6.953], [4.507, 5.648, 10.564], [7.893, 2.979, 12.042], [10.489, 2.813, 10.173], [1.863, 9.152, 7.108], [10.144, 7.732, 7.889], [6.03, 9.548, 5.398], [9.42, 3.087, 6.148], [0.948, 4.583, 7.102], [9.185, 1.55, 6.707], [3.348, 5.159, 8.285], [5.721, 6.696, 10.368], [7.209, 9.273, 7.733], [2.166, 7.961, 5.994], [6.806, 2.038, 12.709], [10.342, 8.634, 9.209], [5.795, 3.226, 16.57], [1.078, 0.036, 7.47], [4.611, 9.432, 7.577], [5.838, 8.989, 8.531], [5.655, 7.423, 8.92], [-0.727, 2.228, 19.275], [3.189, 4.374, 17.708], [0.08, 4.347, 25.171], [4.226, 7.898, 21.589], [6.789, 7.881, 21.46], [2.519, 0.838, 25.221], [8.126, 0.754, 19.809], [6.617, 4.352, 20.953], [0.116, 2.6, 23.215], [0.538, 7.273, 15.537], [0.079, 0.847, 25.168], [5.332, 7.842, 25.172], [-1.081, 0.88, 21.534], [3.957, 4.341, 23.698], [-1.291, 4.344, 23.696], [6.625, 6.09, 24.796], [-0.945, 4.356, 21.537], [5.638, 2.562, 21.02], [4.205, 0.732, 21.517], [0.255, 6.035, 21.063], [6.815, 2.19, 19.384], [2.522, 4.34, 25.222], [3.957, 0.839, 23.699], [7.77, 0.843, 25.224], [1.478, 7.759, 21.445], [0.118, 9.592, 23.214], [6.783, 6.619, 19.268], [7.773, 4.342, 25.221], [-0.986, 9.555, 19.671], [-1.025, 7.793, 21.578], [8.088, 2.595, 23.406], [-1.262, 2.953, 16.34], [4.158, 4.447, 21.524], [6.623, 9.59, 24.797], [8.093, 9.595, 23.408], [2.84, 2.59, 23.408], [5.615, 9.611, 21.128], [2.672, 7.526, 17.154], [5.367, 6.093, 23.212], [8.091, 6.092, 23.402], [4.217, 6.22, 19.606], [3.146, 4.445, 19.72], [4.245, 9.49, 19.491], [0.156, 1.652, 17.43], [6.622, 2.592, 24.799], [2.842, 9.589, 23.406], [5.368, 9.586, 23.215], [5.332, 4.344, 25.168], [0.081, 7.841, 25.165], [2.952, 0.71, 19.791], [0.118, 6.089, 23.209], [8.175, 7.935, 19.95], [-0.908, 6.45, 19.436], [2.842, 6.09, 23.406], [-1.294, 0.846, 23.698], [-0.014, 5.215, 17.241], [1.453, 0.984, 21.112], [1.665, 6.28, 19.376], [0.365, 9.593, 21.116], [0.126, 2.612, 21.108], [7.773, 7.84, 25.218], [6.766, 0.779, 21.41], [-1.291, 7.841, 23.693], [3.96, 7.839, 23.699], [1.373, 6.089, 24.794], [1.372, 2.592, 24.797], [2.522, 7.839, 25.222], [5.692, 6.102, 21.064], [1.373, 9.588, 24.796], [5.365, 2.59, 23.216], [5.329, 0.841, 25.168], [2.932, 7.85, 20.066], [5.026, 1.885, 14.277], [6.945, 9.564, 19.464], [4.439, 5.877, 15.619], [6.486, 10.462, 15.995], [10.246, 9.008, 12.354], [1.427, 4.135, 20.694], [1.871, 1.539, 18.342], [4.016, 2.571, 19.715], [0.254, 10.327, 16.526], [0.004, 4.273, 15.421], [7.911, 4.337, 18.497], [0.44, 7.169, 17.742], [3.419, 1.449, 12.661], [1.275, 2.838, 15.998], [8.834, 9.712, 16.269], [5.521, 8.084, 17.43], [6.726, 1.874, 15.402], [2.068, 5.134, 14.99], [3.769, 3.939, 15.912], [7.806, 4.545, 12.561], [1.739, 9.444, 19.582], [2.581, 7.091, 15.186]]}, "run_times": ["melt and quench of 2 cells with the learned potential PET-MAD, 64 runs (166 atoms): 2,063 to 6,003 s each on 4 vCPUs (AMD EPYC, Intel Xeon).", "r²SCAN relaxation, 128 runs (166 atoms): 557 to 3,109 s each on 16 vCPUs (AMD EPYC, Intel Xeon).", "HSE06 single point, 4 runs (166 atoms): 847 to 1,569 s each on 16 vCPUs (AMD EPYC, Intel Xeon)."]}